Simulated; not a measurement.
{"formula": "LiNO2·H2O", "space_group": "P2_1/c", "property": "electric field gradients and quadrupole couplings", "method": {"name": "r²SCAN+rVV10", "program": "dft", "known_error": "In our tests on 74 crystals, 83 quadrupole couplings of various elements lay typically 10% from the measured ones, and within 25% four times in five, though small ones can be far off."}, "notes": ["The gradients are for atoms at rest. Vzz is the tensor's principal value of largest size. A coupling is the size of eQVzz/h, for the isotope's tabulated quadrupole moment Q (Stone, IAEA, INDC(NDS)-0833, 2021). A site's number counts its element's sites in the structure's order.", "Our tests had no ²H, and no ¹⁴N in a molecule. Where water or a CH₃, NH₃ or NH₄ group turns, a measured coupling is an average, and can be far smaller.", "The remaining notes are on the crystal's structure and ground state.", "The gap in r²SCAN+rVV10 is typically 20 to 30% too narrow, by our tests."], "caution": "Some of these results are doubtful; see the notes after them.", "values": {"sites": {"Li": {"Vzz_1e21_V_per_m2": 0.077, "asymmetry": 0.18, "isotope": "7Li", "quadrupole_coupling_size_MHz": 0.075, "highest_NQR_line_MHz": 0.037}, "N": {"Vzz_1e21_V_per_m2": -11.4, "asymmetry": 0.31, "Vzz_axis": "at 57° to its shortest bond (to O)", "isotope": "14N", "quadrupole_coupling_size_MHz": 5.65, "highest_NQR_line_MHz": 4.67}, "H1": {"Vzz_1e21_V_per_m2": 3.2, "asymmetry": 0.12, "isotope": "2H", "quadrupole_coupling_size_MHz": 0.221, "highest_NQR_line_MHz": 0.173}, "H2": {"Vzz_1e21_V_per_m2": 3.19, "asymmetry": 0.12, "isotope": "2H", "quadrupole_coupling_size_MHz": 0.221, "highest_NQR_line_MHz": 0.172}, "O1": {"Vzz_1e21_V_per_m2": -18.7, "asymmetry": 0.65, "isotope": "17O", "quadrupole_coupling_size_MHz": 11.6, "highest_NQR_line_MHz": 3.24}, "O2": {"Vzz_1e21_V_per_m2": -18.5, "asymmetry": 0.61, "isotope": "17O", "quadrupole_coupling_size_MHz": 11.4, "highest_NQR_line_MHz": 3.23}, "O3": {"Vzz_1e21_V_per_m2": -12.1, "asymmetry": 0.88, "isotope": "17O", "quadrupole_coupling_size_MHz": 7.51, "highest_NQR_line_MHz": 2.03}}}, "structure": {"cell": {"a": 3.236, "b": 14.029, "c": 6.398, "beta": 109.63}, "sites": [["Li", "4e", 0.1178, 0.1652, 0.3577], ["N", "4e", 0.2474, 0.1395, 0.7703], ["H", "4e", 0.429, 0.5369, 0.2412], ["H", "4e", 0.5808, 0.6146, 0.434], ["O", "4e", 0.1035, 0.2174, 0.6776], ["O", "4e", 0.3148, 0.0782, 0.6438], ["O", "4e", 0.4654, 0.6058, 0.2717]], "relaxed_in": "r²SCAN+rVV10", "starting_structure": "a measured one from the Crystallography Open Database"}, "ground_state": {"method": "r²SCAN+rVV10", "program": "dft", "energy_above_hull_meV_per_atom": 78, "magnetic_order": "none"}, "notes_on_the_results": {"notes": ["By Löwdin's projections, N's p orbital along the axis of Vzz holds 1.37 electrons, and the two across it 0.93 each on average. These counts move charge from anions to cations, so they compare only between sites with like neighbours, and to about 0.03 electron. In our tests such counts followed large changes of a gradient, but not always those of about 10%.", "Where the asymmetry is near 1, Vzz's sign and axis say little.", "The remaining notes are on the crystal's structure and ground state.", "Its volume ends 7% smaller than in the measured structure from which it began. The calculation leaves out thermal and zero-point expansion."]}, "run_times": {"this_property": ["r²SCAN+rVV10 single point with electric field gradients (28 atoms, 140 k-points): 5 s on 16 vCPUs (AMD EPYC).", "r²SCAN+rVV10 single point (28 atoms, 140 k-points): 14 s on 16 vCPUs (AMD EPYC).", "Together these used 5.1 vCPU-minutes."]}}